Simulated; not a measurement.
{"formula": "Ba3CdPtO6", "space_group": "R-3c", "property": "spin–orbit splittings at the band edges", "method": {"name": "r²SCAN with spin–orbit coupling", "program": "dft", "known_error": "In our tests on 11 semiconductors with no atom heavier than tellurium, r²SCAN's split-off energies were typically 5% under the measured ones (in Carrier and Wei, arXiv:cond-mat/0403409), while its gaps are usually too narrow, and its spin splittings have had only one test against measurement (Sakano et al., arXiv:1205.3005)."}, "notes": ["The bands, and so the gap, were made self-consistent with spin–orbit coupling, with no atom moved.", "The crystal has an inversion, which with time reversal keeps every level twofold, so no band's spins are split.", "Coordinates of k are in the reciprocal axes of the conventional cell.", "The remaining notes are on the crystal's structure and ground state.", "In our tests on compounds of Rh, Ir, Pd, Pt or Au with oxygen or a halogen, the gap in r²SCAN was typically 30 to 50% narrower than HSE06's, which may itself be too wide.", "With spin–orbit coupling a gap in r²SCAN is usually too narrow, so it needn't be nearer the real one than the gap without."], "structure": {"cell": {"a": 10.142, "c": 11.948}, "sites": [["Ba", "18e", 0.3609, 0, 0.25], ["Cd", "6a", 0, 0, 0.25], ["Pt", "6b", 0, 0, 0], ["O", "36f", 0.0164, 0.1668, 0.3937]], "relaxed_in": "r²SCAN", "starting_structure": "a guess, made by putting other elements into another crystal's structure, and relaxing or resizing it with learned potentials"}, "values": {"r²SCAN_gap_without_the_coupling_eV": 2.74, "r²SCAN_gap_with_the_coupling_eV": 2.64, "valence_top_at": "zone-boundary point k = (0.5, 0.5, 0)", "conduction_bottom_at": "Γ", "valence_spin_splitting_meV": 0, "valence_spin_splitting_coefficient_α_eV_Å": 0, "conduction_spin_splitting_meV": 0, "conduction_spin_splitting_coefficient_α_eV_Å": 0}, "ground_state": {"method": "r²SCAN", "program": "dft", "energy_above_hull_meV_per_atom": 0, "magnetic_order": "none"}, "notes_on_the_results": {"notes": ["Without the coupling, the conduction edge at Γ has three levels within 72 meV. With it, the second pair of levels there lies 135 meV higher than the first, and the third 149 meV higher. The closest fit to one threefold level has a split-off energy of 124 meV. That doesn't count as a value, since without the coupling another level lies only 186 meV beyond them, and may be among those pairs.", "Without the coupling, the valence edge isn't a threefold level that lies clear of the other bands, so it gets no split-off energy."]}, "run_times": {"this_property": ["r²SCAN+SOC single point with band energies (22 atoms, 32 k-points, with a search for the band edges over many further k-points): 24 s on 16 vCPUs (Intel Xeon)."]}}